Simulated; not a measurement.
{"formula": "Rb2BaBi2O7", "space_group": "I4/mmm", "property": "electric field gradients and quadrupole couplings", "method": {"name": "r²SCAN", "program": "dft", "known_error": "In our tests on 74 crystals, 83 quadrupole couplings of various elements lay typically 10% from the measured ones, and within 25% four times in five, though small ones can be far off."}, "notes": ["The gradients are for atoms at rest. Vzz is the tensor's principal value of largest size. A coupling is the size of eQVzz/h, for the isotope's tabulated quadrupole moment Q (Stone, IAEA, INDC(NDS)-0833, 2021, and for Bi arXiv:2503.19488). A site's number counts its element's sites in the structure's order. The gradients are calculated with harder PAW data than usual, which can change the gradients at elements other than Bi by about a tenth.", "Spin–orbit coupling is left out, which can move the gradients at and beside Bi. In our tests it moved some heavy elements' by next to nothing, and Bi's in Bi₂Se₃ by over half."], "caution": "Some of these results are doubtful; see the notes after them.", "structure": {"cell": {"a": 4.247, "c": 22.662}, "sites": [["Rb", "4e", 0, 0, 0.1918], ["Ba", "2a", 0, 0, 0], ["Bi", "4e", 0, 0, 0.4042], ["O", "2b", 0, 0, 0.5], ["O", "4e", 0, 0, 0.3159], ["O", "8g", 0, 0.5, 0.0845]], "relaxed_in": "r²SCAN", "starting_structure": "a calculated one from the Alexandria database"}, "values": {"sites": {"Rb": {"Vzz_1e21_V_per_m2": 1.77, "asymmetry": 0.0, "isotope": "87Rb", "quadrupole_coupling_size_MHz": 5.73, "highest_NQR_line_MHz": 2.86}, "Ba": {"Vzz_1e21_V_per_m2": -1.65, "asymmetry": 0.0, "isotope": "137Ba", "quadrupole_coupling_size_MHz": 9.43, "highest_NQR_line_MHz": 4.71}, "Bi": {"Vzz_1e21_V_per_m2": -28.7, "asymmetry": 0.0, "Vzz_axis": "along c (towards a neighbouring O)", "isotope": "209Bi", "quadrupole_coupling_size_MHz": 293, "highest_NQR_line_MHz": 48.8}, "O1": {"Vzz_1e21_V_per_m2": 16.3, "asymmetry": 0.0, "isotope": "17O", "quadrupole_coupling_size_MHz": 10.1, "highest_NQR_line_MHz": 3.03}, "O2": {"Vzz_1e21_V_per_m2": 16.4, "asymmetry": 0.0, "isotope": "17O", "quadrupole_coupling_size_MHz": 10.2, "highest_NQR_line_MHz": 3.05}, "O3": {"Vzz_1e21_V_per_m2": 15.2, "asymmetry": 0.0, "isotope": "17O", "quadrupole_coupling_size_MHz": 9.4, "highest_NQR_line_MHz": 2.82}}}, "ground_state": {"method": "r²SCAN", "program": "dft", "energy_above_hull_meV_per_atom": 1, "magnetic_order": "none"}, "notes_on_the_results": {"notes": ["By Löwdin's projections, Bi's p orbital along the axis of Vzz holds 0.57 electrons, and the two across it 0.57 each on average. These counts move charge from anions to cations, so they compare only between sites with like neighbours, and to about 0.03 electron. In our tests an imbalance of under 0.2 electron followed the gradient poorly.", "At Rb, Ba, O1, O2 and O3, a coarser mesh of k-points may change the gradient by up to a quarter, or by 0.04 × 10²¹ V/m² where it is small.", "The remaining notes are on the crystal's structure and ground state.", "The ground state's bands, in r²SCAN, touch or overlap only slightly, and that functional can close a real gap."]}, "run_times": {"this_property": ["r²SCAN single point with electric field gradients (12 atoms, 1,125 k-points, 800 eV cutoff): 15 s on 16 vCPUs (AMD EPYC).", "r²SCAN single point with electric field gradients (12 atoms, 512 k-points, 800 eV cutoff): 95 s on 4 vCPUs (Intel Xeon).", "r²SCAN single point (12 atoms, 512 k-points): 25 s on 4 vCPUs (Intel Xeon).", "Together these used 12 vCPU-minutes."]}}